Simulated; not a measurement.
{"material": "amorphous Ge₃₁Sb₁₆Se₅₃", "family": "selector and phase-change alloys", "design": {"base": "Se", "second": "Ge", "second_percent": 31, "third": "Sb", "third_percent": 16, "fourth": null, "fourth_percent": 0}, "nominal_atomic_percent": {"Ge": 31.0, "Sb": 16.0, "Se": 53.0}, "method": "One cell of this glass, which learned potentials quenched from the melt and DFT then relaxed. One cell's values scatter about the glass's. The melts were cooled under a load, which was chosen to bring six trial glasses near their measured densities. So fast a quench leaves more disorder than a real glass has, and the composition may really crystallise or unmix. VASP then calculated the cells in r²SCAN+rVV10 at one k-point, without spin. A cell counts as relaxed if no force is over 0.15 eV/Å. A learned potential proposes how the ions follow a strain or a field, and directions in which it slides are pinned. That can leave one cell's modulus a fifth too high. The moduli are Voigt's averages, an upper bound. Neighbours are counted within 0.4 Å of the sum of their covalent radii but not across four-membered rings, and their means are over the atoms. The mean bond length averages each kind of bond's median. The formation energy is from the elements' crystals and molecules, whose runs had their own cutoff and k-meshes, with no correction. The electrons' responses are plain r²SCAN's. The spectrum is of independent electrons on a finer mesh, with the empty bands raised by HSE06's shift. Tauc's line is fitted where α is 100,000 to 400,000 per cm. The index is at 1550 nm, from that spectrum alone. The index leaves out the defects' absorption, below the Tauc gap or under 0.25 eV in r²SCAN. A nearly gapless cell's index can be a fifth from the others'.", "check_against_measurements": {"summary": "Against measurements on chalcogenide films and glasses, this method's mean error, and its root-mean-square error in a change, were: density 3% low and 4% (32 cases, and 1 with no value); Young's modulus 14% low and 20% (32 cases); index 7% high and 11% (18 cases); dielectric constant κ 4% high and 24% (8 cases, and 2 with no value); Tauc gap 22% low and 29% (27 cases). Over amorphous materials of all sorts, they were 1% high and 2% for 50 bond lengths, and 1% high and 13% for 53 coordination numbers. Between like materials the Tauc gap did no better than predicting no change. There were too few cases to judge dielectric constant κ. No formation energy or thermal conductivity was compared.", "properties": {"density": {"bar": "met", "least_change_taken_as_resolved": "10%"}, "Young's modulus": {"bar": "missed, with an error in a change of 20%, against a bar of 13% and 44% for predicting no change", "least_change_taken_as_resolved": "22%"}, "refractive index": {"bar": "missed, with an error in a change of 11%, against a bar of 3.5% and 22% for predicting no change", "least_change_taken_as_resolved": "13%"}, "mean bond length": {"bar": "missed, with an error in a change of 2.7% among films, against a bar of 2% and 22% for predicting no change", "least_change_taken_as_resolved": "4%"}, "mean coordination number": {"bar": "missed, with an error in a change of 13% (15% among films), against a bar of 10% and 69% for predicting no change", "least_change_taken_as_resolved": "17%"}}, "failed": {"Tauc gap, between like materials": "an error in a change of 29%, against a bar of 9% and 24% for predicting no change"}}, "atoms_in_the_cell": {"Ge": 31, "Sb": 16, "Se": 53}, "density_g_per_cm3": 4.958, "youngs_modulus_gpa": 23.941, "mean_coordination": 2.78, "mean_bond_length_angstrom": 2.538, "formation_energy_ev_per_atom": -0.142, "static_dielectric_constant": 26.637, "refractive_index": 3.472, "tauc_gap_ev": 0.969, "bulk_modulus_gpa": 18.827, "shear_modulus_gpa": 9.293, "electronic_dielectric_constant": 11.018, "hse06_gap_between_levels_at_gamma_ev": 0.875, "failures": [], "structure_from_the_learned_potential": {"cubic_cell_side_angstrom": 14.145, "positions_angstrom": {"Ge": [[6.729, 3.044, 0.935], [12.205, 2.688, 5.958], [1.781, 2.914, 6.891], [0.811, 0.953, 8.098], [2.864, 8.815, 9.17], [5.87, 3.651, 6.472], [13.714, 7.733, 8.777], [14.082, 4.679, 13.167], [6.6, 12.515, 11.972], [6.548, 4.817, 9.8], [7.728, 11.695, 2.303], [3.519, 4.762, 0.134], [12.019, 6.955, 5.832], [10.689, 3.02, 13.038], [0.945, 9.292, 6.021], [3.252, 13.754, 5.718], [2.606, 12.935, 10.816], [9.356, 11.545, 10.104], [9.495, 9.694, 4.829], [11.416, 9.3, 13.591], [13.105, 0.788, 11.1], [3.068, 4.871, 8.101], [3.232, 6.486, 10.173], [10.582, 13.239, 1.925], [8.402, 3.598, 11.448], [1.794, 2.089, 0.799], [10.324, 6.709, 2.897], [4.876, 12.067, 13.792], [9.172, 3.233, 7.773], [8.68, 2.684, 4.04], [10.457, 7.155, 12.486]], "Sb": [[3.185, 8.574, 12.593], [8.43, 14.033, 13.265], [6.939, 7.162, 0.374], [0.325, 8.941, 11.871], [13.07, 8.987, 2.86], [2.431, 6.201, 3.225], [5.697, 7.935, 6.505], [8.708, 5.049, 1.511], [5.887, 11.968, 8.321], [13.869, 13.787, 3.91], [8.67, 12.315, 7.622], [1.24, 12.665, 0.165], [12.293, 0.494, 7.597], [11.026, 8.125, 8.653], [4.912, 9.258, 3.943], [12.116, 1.786, 1.137]], "Se": [[8.053, 1.32, 2.194], [5.735, 12.907, 1.75], [12.695, 6.324, 3.386], [9.237, 11.577, 0.453], [9.418, 7.129, 5.074], [10.177, 13.355, 11.453], [12.411, 9.424, 5.51], [12.822, 11.986, 2.333], [11.346, 4.187, 7.606], [2.126, 12.676, 3.873], [3.715, 9.529, 7.045], [1.338, 1.307, 10.406], [8.823, 1.913, 9.66], [7.395, 9.432, 3.073], [8.475, 1.59, 6.159], [4.934, 6.866, 2.869], [7.763, 5.163, 7.634], [7.51, 10.473, 11.197], [5.561, 13.811, 10.217], [4.179, 5.652, 6.051], [6.805, 2.083, 12.659], [3.427, 1.985, 5.391], [3.337, 10.373, 0.425], [3.726, 3.344, 2.003], [1.692, 8.715, 3.606], [4.795, 3.249, 8.859], [0.498, 11.837, 11.997], [12.617, 3.211, 11.517], [14.037, 3.634, 1.391], [12.667, 12.715, 5.959], [5.645, 7.033, 9.55], [5.502, 13.022, 5.885], [2.299, 3.386, 12.755], [9.135, 12.677, 3.929], [8.095, 7.149, 12.207], [2.087, 13.114, 7.676], [7.262, 4.552, 3.863], [13.52, 8.206, 0.132], [0.697, 9.895, 9.032], [3.935, 10.303, 10.747], [13.348, 0.247, 13.565], [8.235, 9.809, 7.018], [2.0, 6.508, 0.637], [11.365, 10.217, 10.215], [10.804, 6.154, 10.331], [11.027, 3.203, 3.855], [3.391, 13.901, 13.202], [0.658, 6.916, 6.801], [0.157, 3.573, 5.236], [11.103, 5.294, 13.948], [10.417, 8.887, 1.827], [5.504, 5.412, 13.174], [0.33, 6.438, 10.613]]}}, "structure_relaxed_by_dft": {"cubic_cell_side_angstrom": 14.108, "positions_angstrom": {"Ge": [[6.622, 2.979, 0.655], [12.109, 1.911, 5.928], [1.85, 2.741, 6.948], [1.127, 0.756, 8.259], [2.841, 8.519, 9.282], [5.838, 3.531, 6.381], [13.667, 7.547, 8.685], [13.951, 4.701, 13.489], [6.534, 12.453, 11.799], [6.659, 4.854, 9.6], [7.748, 11.827, 2.08], [3.407, 4.973, 0.407], [11.894, 6.928, 5.822], [10.572, 2.943, 12.916], [0.683, 9.442, 6.002], [3.489, 13.679, 5.681], [2.874, 12.955, 10.741], [9.475, 11.548, 9.975], [9.51, 9.749, 4.747], [11.161, 9.269, 13.469], [13.516, 0.669, 11.408], [3.078, 4.705, 8.119], [2.788, 6.138, 10.255], [11.005, 13.252, 1.434], [8.402, 3.581, 11.2], [1.615, 2.106, 1.17], [10.086, 6.718, 2.774], [4.977, 12.034, 13.732], [9.185, 3.086, 7.552], [8.664, 2.827, 3.826], [10.4, 7.045, 12.407]], "Sb": [[3.154, 8.478, 12.687], [8.475, 13.705, 13.134], [6.934, 7.529, 0.41], [0.224, 8.99, 12.102], [12.754, 9.247, 2.922], [2.394, 6.38, 3.35], [5.66, 7.76, 6.661], [8.305, 5.196, 1.416], [6.08, 11.878, 8.163], [0.021, 0.03, 3.885], [8.857, 12.446, 7.539], [1.214, 12.433, 0.269], [12.694, 0.053, 7.92], [10.941, 7.9, 8.57], [4.835, 9.769, 4.287], [11.376, 2.007, 1.453]], "Se": [[8.429, 1.495, 1.868], [5.819, 13.177, 1.581], [12.489, 6.587, 3.319], [8.461, 11.154, 14.047], [9.199, 7.221, 4.938], [10.373, 13.2, 11.455], [12.169, 9.459, 5.873], [13.104, 12.219, 2.315], [11.37, 3.83, 7.325], [2.362, 12.837, 3.772], [3.663, 9.292, 7.169], [1.741, 1.321, 10.518], [8.66, 1.797, 9.442], [7.206, 9.796, 3.262], [8.44, 1.55, 5.836], [4.76, 7.378, 3.098], [7.873, 5.082, 7.461], [7.441, 10.504, 10.753], [5.347, 13.742, 10.096], [4.166, 5.557, 6.051], [6.779, 2.152, 12.448], [3.596, 1.951, 5.441], [3.786, 10.153, 0.517], [3.543, 4.001, 2.547], [1.195, 9.194, 3.485], [4.906, 3.188, 8.822], [0.113, 11.607, 12.207], [12.778, 3.067, 11.769], [13.725, 3.561, 1.669], [13.32, 12.688, 5.903], [5.713, 7.047, 9.428], [5.705, 12.864, 5.642], [2.226, 3.406, 13.136], [9.55, 12.712, 3.372], [8.01, 7.082, 12.195], [2.475, 12.927, 7.704], [7.09, 4.581, 3.753], [13.189, 8.253, 0.412], [0.678, 9.639, 9.256], [3.97, 10.086, 10.783], [14.036, 0.571, 13.882], [8.391, 9.922, 7.014], [1.828, 6.721, 0.768], [11.266, 9.974, 10.158], [10.751, 5.947, 10.296], [10.902, 3.587, 3.54], [3.382, 13.759, 13.172], [0.536, 6.915, 6.571], [0.143, 3.107, 5.36], [10.904, 5.194, 13.952], [9.74, 8.699, 1.421], [5.365, 5.582, 13.351], [0.285, 5.982, 10.307]]}}, "run_times": ["melt and quench on a learned NEP in LAMMPS, and an anneal on PET-MAD-S 1.6, 6 runs (100 atoms): 1,256 to 1,270 s each on 4 vCPUs (AMD EPYC).", "r²SCAN+rVV10 relaxation in VASP, 6 runs (100 atoms): 648 to 2,059 s each on 16 vCPUs (AMD EPYC).", "r²SCAN response to a field in VASP, 4 runs (100 atoms): 1,134 to 1,594 s each on 16 vCPUs (AMD EPYC, Intel Xeon).", "r²SCAN+rVV10 force constants in VASP, 4 runs (100 atoms): 498 to 809 s each on 16 vCPUs (AMD EPYC).", "r²SCAN+rVV10 elastic constants in VASP, 6 runs (100 atoms): 617 to 1,114 s each on 16 vCPUs (AMD EPYC).", "HSE06 levels in VASP, 4 runs (100 atoms): 169 to 269 s each on 16 vCPUs (AMD EPYC, Intel Xeon).", "r²SCAN optical spectrum in VASP, 4 runs (100 atoms): 338 to 662 s each on 16 vCPUs (AMD EPYC, Intel Xeon)."]}